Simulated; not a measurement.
{"material": "amorphous Si₆₄Ti₂₅Al₁₁ oxide", "nominal_atomic_percent": {"Al": 3.74, "O": 66.04, "Si": 21.73, "Ti": 8.49}, "how_its_cells_were_made": "The learned potential PET-MAD-S 1.6 cooled 6 melts of about 102 atoms (starting temperature 4200 to 4400 K) at 93 to 96 K/ps, with its pressure corrected to DFT's, to 45% of their starting temperature, and then to 300 K in a few ps. VASP, in r²SCAN+rVV10 without spin, then relaxed each glass's atoms and volume at 0 K. Springs kept the hot anions from pairing. So fast a quench leaves more disorder than a real glass has, and the composition may really crystallise or unmix.", "cell": "Number 3 of 6. One cell's values scatter about the glass's.", "atoms_in_the_cell": {"Al": 4, "O": 68, "Si": 22, "Ti": 9}, "structure": {"method": "A learned potential's quench, last relaxed in r²SCAN+rVV10 by our DFT code.", "cubic_cell_side_angstrom": 11.396, "positions_angstrom": {"Al": [[8.87, 1.45, 10.49], [10.82, 0.85, 1.21], [7.38, 6.26, 1.93], [9.61, 10.1, 5.86]], "O": [[7.75, 4.61, 9.06], [5.41, 3.56, 8.28], [6.19, 3.25, 10.81], [10.55, 4.76, 0.03], [11.11, 6.82, 1.6], [8.41, 2.43, 0.39], [1.42, 8.83, 1.88], [2.92, 6.29, 2.35], [10.02, 2.63, 4.32], [9.97, 0.15, 11.1], [4.6, 0.29, 0.43], [2.74, 7.38, 9.08], [0.89, 5.99, 6.93], [3.9, 3.89, 6.0], [7.99, 10.32, 0.78], [7.88, 0.75, 9.31], [7.69, 1.33, 4.05], [8.09, 4.34, 4.59], [5.57, 0.18, 2.92], [3.4, 3.68, 3.32], [8.08, 7.56, 1.02], [2.83, 9.74, 10.46], [4.84, 9.85, 6.37], [10.54, 5.13, 5.17], [7.81, 7.22, 8.92], [4.69, 11.14, 8.71], [6.65, 0.37, 7.04], [3.11, 10.85, 2.53], [9.03, 10.68, 7.36], [3.96, 8.31, 3.82], [3.24, 5.05, 8.35], [10.98, 3.7, 7.3], [3.53, 7.33, 11.39], [0.98, 3.59, 9.79], [8.71, 8.82, 5.12], [11.37, 2.26, 0.41], [10.45, 9.22, 0.68], [6.65, 9.41, 8.2], [6.36, 8.71, 10.68], [7.15, 5.73, 6.82], [1.37, 9.98, 4.21], [7.86, 6.72, 3.63], [0.68, 11.34, 1.92], [9.68, 5.9, 7.62], [5.44, 5.59, 9.93], [0.94, 4.47, 1.92], [2.31, 8.43, 6.25], [5.68, 6.86, 1.92], [9.95, 2.72, 9.62], [2.39, 1.01, 10.18], [9.85, 4.77, 2.67], [0.97, 7.87, 10.91], [11.16, 9.3, 6.25], [3.3, 4.61, 0.08], [5.45, 5.01, 4.3], [8.84, 9.36, 9.9], [0.18, 1.36, 8.14], [7.01, 9.16, 3.02], [8.98, 1.9, 7.29], [3.02, 2.46, 7.9], [9.9, 0.05, 4.83], [7.39, 4.72, 1.27], [4.9, 9.36, 1.47], [4.06, 6.71, 6.44], [9.59, 0.96, 2.36], [6.3, 2.48, 2.0], [5.34, 2.33, 4.44], [6.3, 7.71, 5.19]], "Si": [[10.94, 5.21, 1.56], [6.28, 1.58, 3.34], [4.57, 10.91, 1.86], [9.3, 10.03, 11.28], [10.86, 5.21, 6.75], [3.95, 3.74, 7.59], [4.51, 3.7, 4.5], [5.7, 10.55, 7.57], [6.24, 4.21, 9.52], [2.49, 8.2, 10.49], [9.31, 1.19, 3.89], [7.4, 8.69, 9.45], [10.34, 2.39, 7.97], [11.07, 3.39, 10.75], [1.62, 10.3, 2.6], [8.12, 5.89, 8.1], [9.65, 4.18, 4.18], [7.09, 3.23, 0.8], [0.24, 8.18, 0.94], [7.54, 8.28, 4.21], [8.13, 0.54, 7.73], [1.15, 9.23, 5.57]], "Ti": [[6.95, 5.67, 5.03], [4.54, 8.26, 5.51], [1.65, 2.09, 8.98], [2.54, 6.67, 7.35], [3.71, 5.77, 10.22], [4.16, 7.66, 2.08], [2.72, 4.63, 1.91], [3.78, 11.27, 10.26], [6.91, 8.9, 1.11]]}}, "density": {"method": "The volume that VASP's r²SCAN+rVV10 gave after the learned potential's quench.", "known_error": "It was 4% from the measured density (root mean square) in 45 oxide glasses and dense films.", "g_per_cm3": 2.52}, "thermal_conductivity": {"method": "Calculated by the harmonic theory of Allen and Feldman, in r²SCAN+rVV10 without spin, by our plane-wave PAW DFT code. That relaxed the cell's atoms again at its volume, to 0.003 eV/Å, and found its force constants by perturbation theory, at 500 eV and Γ. They were interpolated to 4×4×4 wavevectors, with the long-ranged forces of the Born charges. A mode's diffusivity sums its couplings to the others by the heat flux, and we gave that sum's delta function a Gaussian's standard deviation of 1.4 meV, which is four spacings of the lower half of the modes. The modes have Bose–Einstein statistics, and the structure is frozen at every temperature. Anharmonicity, the long free paths of sound waves, any electrons' heat and a film's interfaces are left out.", "known_error": "It usually reads low, and it failed its check on films. For about 55 bulk oxide glasses at room temperature, it gave a median 0.8 of the measured value, and 0.65 to 1.1 for eight in ten. About a quarter of those were measured as diffusivities, which we multiplied by our own heat capacities. For 19 oxide and nitride films the median was 0.8 too, but that range was 0.5 to 1.6, and it predicted the changes between one laboratory's films no better than assuming none. In–Zn and In–Ga–Zn oxides read 0.45 to 0.75, and no oxide of Hf or Zr could be checked. Other temperatures are nearly unchecked, and the cold values can be much lower still, as Si₃N₄'s was at 100 K.", "at_300_k_w_per_m_k": 0.869, "along_x_y_and_z_at_300_k_w_per_m_k": [0.854, 0.86, 0.893], "by_temperature_w_per_m_k": {"100 K": 0.449, "150 K": 0.615, "200 K": 0.728, "250 K": 0.808, "300 K": 0.869, "400 K": 0.952, "500 K": 1.0, "600 K": 1.04}}, "dielectric_response": {"method": "Perturbation theory in r²SCAN+rVV10 by our DFT code, on a shifted 2×2×2 mesh, with the ions' part from the harmonic modes at Γ. One soft mode can dominate that part in a cell.", "known_error": "These weren't themselves checked against measurements. In 356 oxide cells both constants were a median 2% above those of a method in VASP, whose static constant erred by about 25% against measured oxides. That one was 1.6 to 1.8 times too high for five of nine films with much La or Zr, and only 0.4 to 0.6 of the four highest measured constants, those of Nb₂O₅, SrTa₂O₆, LaLuO₃ and a bismuth borate.", "electronic_dielectric_constant": 2.66, "static_dielectric_constant": 5.83, "mean_born_charges_e": {"Al": 2.83, "O": -1.81, "Si": 3.43, "Ti": 4.0}}, "run_times": ["r²SCAN+rVV10 relaxation, perturbation theory with a field and Allen–Feldman sums in our DFT code (103 atoms): 690 s on 16 vCPUs (AMD EPYC)."]}